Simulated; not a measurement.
{"material": "amorphous Ge₇Se₆₈S₂₅", "nominal_atomic_percent": {"Ge": 7.0, "S": 25.0, "Se": 68.0}, "how_its_cells_were_made": "A learned potential (a NEP) cooled 6 melts of about 100 atoms (starting temperature 1200 K) at 0.7 K/ps, under 0.3 GPa, and another, PET-MAD, annealed them. VASP, in r²SCAN+rVV10 without spin, then relaxed each glass's atoms and volume at 0 K. The melts were cooled under a load, which was chosen to bring six trial glasses near their measured densities. So fast a quench leaves more disorder than a real glass has, and the composition may really crystallise or unmix.", "cell": "Number 2 of 6. One cell's values scatter about the glass's.", "atoms_in_the_cell": {"Ge": 7, "S": 25, "Se": 68}, "structure": {"method": "A learned potential's quench, last relaxed in r²SCAN+rVV10 by our DFT code.", "cubic_cell_side_angstrom": 14.428, "positions_angstrom": {"Ge": [[12.45, 0.91, 13.91], [7.62, 5.39, 8.55], [8.66, 7.36, 6.51], [0.38, 3.45, 13.6], [8.79, 9.24, 1.75], [10.0, 9.63, 5.05], [3.77, 10.57, 11.44]], "S": [[12.14, 6.16, 8.82], [2.42, 12.4, 11.46], [10.36, 0.6, 10.9], [1.23, 1.65, 12.56], [7.84, 9.17, 5.49], [0.94, 3.33, 1.34], [0.59, 11.42, 11.31], [8.55, 9.15, 12.59], [6.66, 13.75, 10.25], [6.43, 1.23, 10.74], [11.62, 0.47, 1.55], [2.06, 12.54, 1.26], [9.16, 2.45, 13.95], [8.15, 5.63, 13.06], [10.33, 10.33, 2.97], [8.67, 7.04, 2.07], [3.25, 1.58, 7.1], [10.67, 9.72, 10.0], [4.68, 10.46, 13.49], [12.32, 9.56, 11.2], [8.54, 7.43, 8.74], [0.24, 11.64, 1.08], [2.18, 5.2, 8.84], [4.28, 13.2, 5.34], [5.4, 5.25, 8.78]], "Se": [[11.02, 11.36, 6.39], [12.67, 10.15, 7.54], [4.11, 8.45, 5.42], [10.85, 13.96, 12.74], [10.19, 4.59, 4.11], [5.03, 5.78, 10.86], [7.15, 1.62, 0.04], [1.37, 11.96, 7.61], [13.31, 6.13, 10.74], [3.01, 11.53, 4.54], [7.62, 5.27, 6.14], [4.85, 12.34, 7.24], [0.18, 8.61, 2.81], [7.32, 11.89, 7.25], [12.11, 7.55, 12.16], [7.51, 12.76, 13.24], [2.44, 5.82, 3.48], [12.08, 0.33, 9.49], [12.27, 1.79, 5.55], [1.37, 6.92, 0.14], [4.03, 2.33, 10.41], [9.58, 5.55, 11.39], [12.46, 3.2, 13.3], [2.46, 8.63, 11.13], [3.11, 3.52, 0.96], [10.86, 7.51, 5.64], [0.89, 9.66, 12.6], [5.54, 10.62, 9.85], [2.72, 2.66, 5.26], [0.28, 13.93, 6.78], [3.73, 1.32, 0.51], [13.64, 7.76, 0.87], [12.63, 2.56, 9.11], [13.61, 3.32, 4.42], [6.61, 10.18, 1.92], [1.26, 5.5, 12.69], [9.1, 10.75, 11.19], [1.7, 3.57, 10.26], [13.54, 12.16, 2.94], [0.73, 4.91, 7.2], [4.32, 0.55, 2.67], [6.69, 6.73, 3.06], [0.23, 10.41, 6.31], [9.14, 4.51, 0.29], [5.43, 8.11, 1.67], [11.25, 3.05, 7.27], [5.2, 12.61, 13.59], [5.1, 8.49, 8.93], [8.47, 12.69, 0.93], [5.01, 3.67, 12.01], [9.45, 14.23, 5.31], [10.07, 9.48, 14.19], [0.42, 6.75, 4.25], [8.66, 2.91, 3.39], [13.37, 0.05, 2.83], [13.74, 6.78, 7.46], [7.92, 12.55, 4.92], [1.31, 1.14, 8.1], [8.8, 3.86, 9.93], [3.42, 11.11, 2.29], [8.32, 13.49, 8.71], [12.06, 4.24, 2.81], [7.45, 0.25, 1.88], [4.08, 6.12, 5.15], [2.25, 0.91, 3.75], [8.14, 1.76, 5.34], [0.25, 0.06, 13.76], [3.18, 8.65, 7.57]]}}, "density": {"method": "The volume that VASP's r²SCAN+rVV10 gave after the learned potential's quench.", "known_error": "It was about 4% under the measured density in 32 chalcogenide glasses and films.", "g_per_cm3": 3.69}, "thermal_conductivity": {"method": "Calculated by the harmonic theory of Allen and Feldman, in r²SCAN+rVV10 without spin, by our plane-wave PAW DFT code. That relaxed the cell's atoms again at its volume, to 0.003 eV/Å, and found its force constants by perturbation theory, at 300 eV and Γ. They were interpolated to 4×4×4 wavevectors, with the long-ranged forces of the Born charges. A mode's diffusivity sums its couplings to the others by the heat flux, and we gave that sum's delta function a Gaussian's standard deviation of 0.41 meV, which is four spacings of the lower half of the modes. The modes have Bose–Einstein statistics, and the structure is frozen at every temperature. Anharmonicity, the long free paths of sound waves, any electrons' heat and a film's interfaces are left out.", "known_error": "It usually reads low, and it failed its check on changes. For about 35 chalcogenide glasses and films at room temperature, it gave a median of about 0.75 of the measured value, and 0.6 to 1.15 for eight in ten. Most bulk selenides read about 0.7, as did Ge₂Sb₂Te₅, the best-measured film, while one laboratory's films and two Te-rich glasses mostly read high. It followed the changes among bulk Ge–Ga–Se glasses, but among like tellurides it did worse than assuming none. Other temperatures are unchecked, and many such glasses soften or crystallise below 600 K.", "at_300_k_w_per_m_k": 0.133, "along_x_y_and_z_at_300_k_w_per_m_k": [0.123, 0.125, 0.15], "by_temperature_w_per_m_k": {"100 K": 0.123, "150 K": 0.128, "200 K": 0.131, "250 K": 0.132, "300 K": 0.133, "400 K": 0.133, "500 K": 0.134, "600 K": 0.134}}, "dielectric_response": {"method": "Perturbation theory in r²SCAN+rVV10 by our DFT code, on one shifted k-point, with the ions' part from the harmonic modes at Γ. One soft mode can dominate that part in a cell.", "known_error": "These weren't checked against measurements, and defect levels in a quenched cell's gap can inflate them. In 99 chalcogenide cells the electronic constant was a median 6% above that of a method in VASP, and the static one 9%.", "electronic_dielectric_constant": 6.52, "static_dielectric_constant": 9.58, "mean_born_charges_e": {"Ge": 2.45, "S": -0.62, "Se": -0.02}}, "run_times": ["r²SCAN+rVV10 relaxation, perturbation theory with a field and Allen–Feldman sums in our DFT code (100 atoms): 1,378 s on 16 vCPUs (AMD EPYC)."]}